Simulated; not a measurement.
{"formula": "LiBaScSe3", "space_group": "Cmcm", "property": "orbital make-up of the electronic states", "method": {"name": "r²SCAN, with Löwdin's projections of the states", "program": "our DFT code", "known_error": "In our tests on 61 crystals, our DFT code and VASP agreed within 0.05 eV on a centre and 1 point on a share nine times in ten, but another choice of orbitals often changes a share by 10 to 60% of itself, and typically moves a centre by 0.1 eV, or by 0.3 for an early metal's d and 0.7 for a metal's p."}, "notes": ["Our DFT code projects the states on free atoms' orbitals, made orthogonal by Löwdin's method, and our own script averages over energy, so counts and shares are approximate.", "A shell's centre is the mean energy of the middle 80% of its filled states, over all its element's atoms, and its marks are the means around their 10% and 90% points. Its count includes its share of the bonds, so a formally empty shell has one too.", "Energies are from the valence-band top, and states are counted down to −17 eV. A shell may have gaps between its marks, so its centre is a mean and needn't be a level. Weight in a distant band can pull a mark far out, and the centre too.", "The shares of the highest filled and the lowest empty state are means over any states that are degenerate with them. Those within 0.3 eV can differ, since a flatter band nearby can outweigh that state.", "The rest of the states lies in shells that aren't named, such as most elements' outer s, or in no orbital, as between the atoms. Most metals' empty p shells aren't projected on, so their neighbours' counts and shares take in part of that weight.", "The empty d shell of Ba is projected on for the shares, and not for the counts.", "The d shells of Ba and Sc are wide enough to take in part of the neighbours' states, so their weight in the filled states can be too high.", "These states are calculated without spin–orbit coupling, which would split Ba 5p and Se 4p.", "The remaining notes are on the crystal's structure and ground state.", "The gap in r²SCAN is typically 20 to 30% too narrow, by our tests."], "structure": {"cell": {"a": 4.136, "b": 13.9, "c": 10.281}, "sites": [["Li", "4c", 0, 0.4707, 0.25], ["Ba", "4c", 0, 0.7463, 0.25], ["Sc", "4a", 0, 0, 0], ["Se", "4c", 0, 0.0649, 0.25], ["Se", "8f", 0, 0.3717, 0.0511]], "relaxed_in": "r²SCAN", "starting_structure": "a calculated one from the Open Quantum Materials Database"}, "values": {"filled_shells": {"Ba 5p": {"electrons_per_atom": 6.0, "centre_eV": -12.65, "lower_mark_eV": -13.2, "upper_mark_eV": -11.6}, "Sc 3d": {"electrons_per_atom": 1.6, "centre_eV": null, "lower_mark_eV": null, "upper_mark_eV": -1.1}, "Se 4p": {"electrons_per_atom": 5.1, "centre_eV": -1.92, "lower_mark_eV": -3.3, "upper_mark_eV": -0.8}}, "shares_within_0.3_eV_of_the_valence_band_top_percent": {"Se 4p": 94, "Ba 5d": 2, "Sc 3d": 2, "the rest": 2}, "shares_within_0.3_eV_of_the_conduction_band_bottom_percent": {"Sc 3d": 60, "Ba 5d": 29, "Se 4p": 4, "the rest": 6}, "shares_of_the_highest_filled_state_percent": {"Se 4p": 98, "the rest": 2}, "shares_of_the_lowest_empty_state_percent": {"Sc 3d": 57, "Ba 5d": 35, "Se 4p": 1, "the rest": 7}}, "ground_state": {"method": "r²SCAN", "program": "our DFT code", "energy_above_hull_meV_per_atom": 7, "magnetic_order": "none"}, "notes_on_the_results": {"notes": ["Part of Sc 3d lies far down, among the s bands, which pull its lower mark down to −7.6 eV, and can pull its centre too, which comes out at −2.18 eV, so neither is given as a value.", "The highest energy at which Ba 5p holds most of the states is −12.33 eV, with no empty range between that and the next filled states."]}, "run_times": {"this_property": ["Our DFT code, r²SCAN single point with density of states, 2 runs (12 atoms, 147 k-points, 1,176-point k-mesh for the density of states): 38 to 47 s each on 16 vCPUs (Intel Xeon).", "Of these, the runs added for the analysis of the shells (methods run: r²SCAN) used 10 vCPU-minutes.", "Of these, the runs added for the analysis of the band edges (methods run: r²SCAN) used 13 vCPU-minutes.", "A calculation may also rest on runs that weren't added for it."]}}